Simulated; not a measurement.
{"formula": "La2NbRh3As4", "space_group": "P-4m2", "property": "magnetic ground state among collinear orders", "method": {"name": "r²SCAN", "program": "dft", "known_error": "On metals with no moment on V to Ni or in an f shell in our tests, it told rightly whether a magnet has a net moment or is an antiferromagnet in 4 of 7, gave moments to 7 of 18 that have no magnetic order, and made weak magnets' moments several times too large. Its competing phases and elements may have used any of our builds. Put on one zero, their energies agreed within 0.13 meV per atom in nine of ten, but about one magnetic run in fifty ended in another state."}, "notes": ["The moments are spins alone, and a site's is that within a sphere whose radius is about 0.4 of its atom's shortest bond.", "A label such as Rh1 counts that element's sites, in the structure's order.", "The polarisation is averaged over about 0.1 eV.", "r²SCAN can give a metal moments that are too large, or that the real one lacks, and can choose the wrong order."], "caution": "Some of these results are doubtful; see the notes after them.", "structure": {"cell": {"a": 4.362, "c": 10.164}, "sites": [["La", "2g", 0, 0.5, 0.2688], ["Nb", "1a", 0, 0, 0], ["Rh", "1b", 0.5, 0.5, 0], ["Rh", "2g", 0, 0.5, 0.6121], ["As", "1c", 0.5, 0.5, 0.5], ["As", "1d", 0, 0, 0.5], ["As", "2g", 0, 0.5, 0.8614]], "relaxed_in": "r²SCAN", "starting_structure": "a calculated one from the Alexandria database"}, "values": {"magnetic_order": "ferromagnetic", "kind_of_order_is_decided_in_this_method": false, "net_moment_μB_per_formula_unit": 0.87, "magnetisation_T": 0.053, "site_moments_μB": {"Nb": 0.55, "Rh1": 0.03}, "spin_polarisation_at_fermi_level_percent": 23, "list_of_orders": [{"order": "parallel spins", "energy_meV_per_magnetic_atom": 0}, {"order": "spins opposed in none of the Nb–Nb pairs at 4.36 Å and all at 10.16 Å", "energy_meV_per_magnetic_atom": 0.7}, {"order": "spins opposed in 1/4 of the Nb–Nb pairs at 4.36 Å and none at 10.16 Å (0.4 μB on Nb)", "energy_meV_per_magnetic_atom": 35}, {"order": "no moments", "energy_meV_per_magnetic_atom": 54}]}, "ground_state": {"method": "r²SCAN", "program": "dft", "energy_above_hull_meV_per_atom": 89}, "notes_on_the_results": {"notes": ["By their coarse meshes of k-points, the list's energies can be several meV off.", "The magnetic order is undecided, since the lowest states are too close to rank with confidence. One of them has opposed spins and no net moment, and the values are for another.", "No state is clearly lower than this one, of those found from eight collinear starts. The list's distances and energies, per Nb, are from rougher runs with fewer k-points, on the structure relaxed from parallel spins. With the full k-points, and relaxed only where that promised a gain, the best other state lies 0.2 meV per Nb lower. That is so slight that parallel spins are shown by convention."]}}